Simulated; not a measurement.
{"formula": "MgSeO4", "space_group": "Cmcm", "property": "Bader charges", "method": {"name": "r²SCAN, with Bader's analysis of the density", "program": "our DFT code", "known_error": "In our tests on over 100 crystals, our DFT code's and VASP's mean charges of an element differed by 0.01 e in the median, and by about 0.3 e at most, in perchlorates, where our DFT code's match a calculation with all the electrons."}, "notes": ["Sites are numbered by element in the order of the structure's list, and are given only where an element's atoms differ by 0.05 e or more.", "A Bader charge is not an oxidation state: in a salt it's usually smaller, and in an alloy it also counts how the atoms share the space.", "Our own script averages the atoms' charges, and gives any maximum of the density on a bond between two like atoms of a non-metal or metalloid to those atoms.", "The remaining notes are on the crystal's structure and ground state.", "The gap in r²SCAN is typically 20 to 30% too narrow, by our tests."], "structure": {"cell": {"a": 5.44, "b": 8.198, "c": 6.503}, "sites": [["Mg", "4a", 0, 0, 0], ["Se", "4c", 0, 0.3517, 0.25], ["O", "8f", 0, 0.2444, 0.0406], ["O", "8g", 0.2472, 0.4717, 0.25]], "relaxed_in": "r²SCAN", "starting_structure": "a calculated one from the Materials Project"}, "values": {"mean_charges_e": {"Mg": 1.79, "Se": 3.04, "O": -1.21}, "charges_of_unlike_sites_e": {"O1": -1.17, "O2": -1.24}, "mean_basin_volumes_Å3": {"Mg": 4.8, "Se": 8.0, "O": 14.9}}, "ground_state": {"method": "r²SCAN", "program": "our DFT code", "energy_above_hull_meV_per_atom": 0, "magnetic_order": "none"}, "run_times": {"this_property": ["Our DFT code, r²SCAN single point with Bader charges (12 atoms, 320 k-points): 7 s on 4 vCPUs (AMD EPYC)."]}}